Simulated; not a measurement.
{"formula": "Co3Ga2Al2", "space_group": "R-3m", "property": "magnetic ordering temperature, exchange couplings and magnons", "method": {"name": "r²SCAN linear response, with a classical Monte Carlo", "program": "The DFT code and UppASD 6.0.2"}, "notes": ["The spins are turned slightly, with all the electrons free to relax, and the energy is mapped on E = −Σ J e·e over pairs of unit vectors, so a positive J favours parallel spins.", "The model leaves out anisotropy, which can hold a collinear order against a small gain.", "The Curie–Weiss temperature is much rougher than an ordering temperature, and can have the wrong sign where couplings compete.", "A coupling's neighbours are the number of such pairs that an atom of its first site has, on average.", "An element's sites are numbered as they come in the structure.", "The remaining notes are on the crystal's structure and ground state.", "r²SCAN puts the magnetic metals Cr, Fe and Co too low in energy beside many of their compounds, so one that has been made can seem unstable, most of all where that element is among its competing phases.", "r²SCAN can give a metal moments that are too large, or that the real one lacks, and can choose the wrong order."], "caution": "Some of these results are doubtful; see the notes after them.", "values": {"neel_temperature_K": null, "mean_field_temperature_K": null, "curie_weiss_temperature_K": 319, "model_keeps_the_order": false, "magnon_bandwidth_meV": null, "mean_spins_with_what_they_induce_μB": {"Co2": 1.25}, "chief_couplings": [{"pair": "Co2–Co2", "distance_Å": 3.92, "neighbours": 1, "spins": "parallel", "J_meV": -9.3}, {"pair": "Co2–Co2", "distance_Å": 3.92, "neighbours": 2, "spins": "opposed", "J_meV": -5.7}, {"pair": "Co2–Co2", "distance_Å": 4.02, "neighbours": 2, "spins": "parallel", "J_meV": 5.3}, {"pair": "Co2–Co2", "distance_Å": 4.02, "neighbours": 4, "spins": "opposed", "J_meV": 3.1}, {"pair": "Co2–Co2", "distance_Å": 4.04, "neighbours": 1, "spins": "parallel", "J_meV": 7.4}, {"pair": "Co2–Co2", "distance_Å": 4.04, "neighbours": 2, "spins": "opposed", "J_meV": 1.9}, {"pair": "Co2–Co2", "distance_Å": 5.61, "neighbours": 3, "spins": "parallel", "J_meV": 9.0}, {"pair": "Co2–Co2", "distance_Å": 5.69, "neighbours": 3, "spins": "parallel", "J_meV": 10.7}, {"pair": "Co2–Co2", "distance_Å": 6.9, "neighbours": 2, "spins": "parallel", "J_meV": 1.8}, {"pair": "Co2–Co2", "distance_Å": 6.9, "neighbours": 2, "spins": "opposed", "J_meV": 0.8}, {"pair": "Co2–Co2", "distance_Å": 6.9, "neighbours": 2, "spins": "opposed", "J_meV": -0.4}, {"pair": "Co2–Co2", "distance_Å": 6.96, "neighbours": 12, "spins": "67% opposed", "J_meV": {"from": -0.7, "to": 1.3}}]}, "structure": {"cell": {"a": 4.015, "c": 19.388}, "sites": [["Co", "3a", 0, 0, 0], ["Co", "6c", 0, 0, 0.2519], ["Ga", "6c", 0, 0, 0.127], ["Al", "6c", 0, 0, 0.3763]], "relaxed_in": "r²SCAN", "starting_structure": "a calculated one from the Alexandria database"}, "ground_state": {"method": "r²SCAN", "program": "dft", "energy_above_hull_meV_per_atom": 92, "magnetic_order": "antiferromagnetic"}, "notes_on_the_results": {"notes": ["With all its spins parallel, the crystal lies 7.9 meV per spin above this order in r²SCAN, which is far more than in the model. So its spins don't follow the model, and none of these values can be relied on.", "In this calculation it is a metal.", "All of one atom's couplings add up to: Co2 +68.2 meV. In such a sum each counts as positive where it favours this order. The model fades them out between 12 and 24 Å, and each sum is of the faded ones, though the chief couplings are given whole. Pairs that the crystal's symmetry relates have different couplings in this order, which no Heisenberg model on a rigid lattice would give. One cause may be that the order strains the cell, so that the pairs' lengths differ from those listed by up to 0.07 Å. The couplings are therefore averaged, and then add up to: Co2 +52.7 meV. In the model, parallel spins lie 15 meV per spin below this order, with the structure held.", "Cooled in UppASD, the model ends in another collinear order, 15 meV per spin below this order. That gain is 36.2% of the cooled state's energy. In that state the Co2–Co2 pairs at 3.92 Å that are opposed in this order have a mean cosine of +1.00, and the Co2–Co2 pairs at 4.02 Å that are opposed in this order have a mean cosine of +1.00. That is for the averaged couplings. With those that were calculated, a small turn lowers this order's energy markedly, so a canted state or another order may lie lower.", "In a classical Monte Carlo (UppASD) the cooled state orders at 253 K, against 319 K in mean field. Since that state isn't the collinear order that was calculated, neither of its temperatures is given as a value. Couplings from small turns may not hold so far from the calculated order, so they suggest only that turning some spins would lower it.", "The response is on a k-mesh of 504 points, with a smearing of 0.1 eV.", "A metal's distant couplings converge slowly. In our test on 142 metals of up to 16 atoms, by the force theorem, a k-mesh 1.5 times as fine, with the couplings faded out by 36 Å, changed the mean-field temperature by a median 1%. It changed those stiffnesses and magnon speeds that we would give as values by a median 3%, and one in ten by over 14%, and it reversed the order's stability against small turns in 9 of the metals.", "The remaining notes are on the crystal's structure and ground state.", "In its magnetic order, a distortion strains the crystal by up to 0.6% and shifts atoms by up to 0.03 Å, which is averaged out in the structure that is given."]}, "run_times": {"this_property": ["r²SCAN single point (14 atoms, 80 k-points, spin-polarised, light settings): 16 s on 4 vCPUs (AMD EPYC).", "r²SCAN single point with exchange couplings (14 atoms, 504 k-points, spin-polarised): 13 min on 16 vCPUs (Intel Xeon).", "UppASD, classical Heisenberg Monte Carlo temperature scan with the model's ground state (4 spins and 2,548 couplings per cell, supercells of some thousands of spins): 6.7 min on 4 vCPUs (Intel Xeon).", "Together these used 4.0 vCPU-hours."]}}